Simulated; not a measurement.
{"formula": "Sr2AuGa3Al4", "space_group": "P-4m2", "property": "relaxed structure and formation energy", "method": {"name": "r²SCAN", "program": "dft", "known_error": "On alloys and other crystals with few anions or none in our tests, it missed measured formation enthalpies by 0.05 eV per atom and volumes by 1.5% on average. Its competing phases and elements may have used any of our builds. Put on one zero, their energies agreed within 0.13 meV per atom in nine of ten, but about one magnetic run in fifty ended in another state."}, "notes": ["A learned potential took the relaxation's first steps, and DFT finished it. No distortion of lower symmetry was looked for, except any that an order of spins or orbitals brings, so the crystal may be unstable against one.", "The values with spin–orbit coupling rest on a further run, with no atom moved. All the others leave it out.", "The hull is built from a list of measured and predicted phases of these elements, in the same method. Most of those were relaxed by a learned potential and then loosely by DFT, which in a few left the potential's cell as it was.", "In our tests the cohesive energies of 22 transition metals missed by 0.4 eV per atom on average, and a compound carries its elements' errors in proportion.", "The states at the Fermi level are averaged over about 0.1 eV.", "A label such as Ga1 counts that element's sites, in the structure's order.", "The formation energy is relative to fcc Sr (ferromagnetic in r²SCAN, unlike the real metal; the moments lower that metal by about 8 meV per Sr atom), fcc Au, α-Ga and fcc Al.", "Our list of phases has no other structure of this formula, so none was compared."], "structure": {"cell": {"a": 4.355, "c": 11.093}, "sites": [["Sr", "2g", 0, 0.5, 0.2467], ["Au", "1a", 0, 0, 0], ["Ga", "1b", 0.5, 0.5, 0], ["Ga", "2g", 0, 0.5, 0.6378], ["Al", "1c", 0.5, 0.5, 0.5], ["Al", "1d", 0, 0, 0.5], ["Al", "2g", 0, 0.5, 0.8714]], "relaxed_in": "r²SCAN", "before_relaxation": {"source": "a calculated one from the Alexandria database", "space_group": "P-4m2", "cell": {"a": 4.387, "c": 11.145}, "sites": [["Sr", "2g", 0, 0.5, 0.2487], ["Au", "1a", 0, 0, 0], ["Ga", "1b", 0.5, 0.5, 0], ["Ga", "2g", 0, 0.5, 0.6378], ["Al", "1c", 0.5, 0.5, 0.5], ["Al", "1d", 0, 0, 0.5], ["Al", "2g", 0, 0.5, 0.8704]]}}, "values": {"formation_energy_eV_per_atom": -0.477, "energy_above_hull_meV_per_atom": 30, "cohesive_energy_eV_per_atom": 3.47, "band_gap_eV": 0.0, "states_at_fermi_level_per_eV_per_atom": 0.25, "unenhanced_sommerfeld_coefficient_mJ_per_K2_per_mol_of_atoms": 0.6, "density_g_per_cm3": 5.44, "volume_Å3_per_atom": 21.03, "magnetic_order": "none", "formation_energy_with_spin_orbit_eV_per_atom": -0.484, "band_gap_with_spin_orbit_eV": 0.0, "states_at_fermi_level_with_spin_orbit_per_eV_per_atom": 0.24, "dimensions_of_bonding": 3, "is_polar": false, "nearest_neighbours_Å": {"Ga–Al": 2.59, "Au–Al": 2.6, "Sr–Ga": 3.34}, "neighbours": {"Sr": "6 Ga (4 at 3.34 and 2 at 3.50 Å), 8 Al (4 at 3.35 and 4 at 3.55 Å) and 2 Au at 3.50 Å", "Au": "4 Al at 2.60 Å, 4 Ga at 3.08 Å and 4 Sr at 3.50 Å [distorted cuboctahedron]", "Ga1": "4 Al at 2.60 Å, 4 Au at 3.08 Å and 4 Sr at 3.50 Å [distorted cuboctahedron]", "Ga2": "5 Al (1 at 2.59 and 4 at 2.66 Å) and 4 Sr at 3.34 Å", "Al1 and Al2": "4 Ga at 2.66 Å, 4 Al at 3.08 Å and 4 Sr at 3.55 Å [distorted cuboctahedron]", "Al3": "3 Ga (1 at 2.59 and 2 at 2.60 Å), 2 Au at 2.60 Å and 4 Sr at 3.35 Å"}, "lowest_mixture_of_other_formulas": [{"formula": "SrGa2Al2", "space_group": "I4/mmm", "share_of_atoms": 0.6, "formation_energy_eV_per_atom": -0.433, "structure_is_from": "the Materials Project"}, {"formula": "Sr4Au9Al13", "space_group": "P-6m2", "share_of_atoms": 0.26, "formation_energy_eV_per_atom": -0.638, "structure_is_by_analogy": true}, {"formula": "SrGa2", "space_group": "P6/mmm", "share_of_atoms": 0.09, "formation_energy_eV_per_atom": -0.602, "structure_is_from": "the Materials Project"}, {"formula": "SrAuAl3", "space_group": "I4mm", "share_of_atoms": 0.05, "formation_energy_eV_per_atom": -0.539, "structure_is_by_analogy": true}], "energy_above_that_mixture_meV_per_atom": 30}, "notes_on_the_results": {"notes": ["No moments survive from a start with parallel spins.", "Its electrons could fill whole bands, but these overlap the next by at least 1.83 eV."]}, "run_times": {"relaxation_and_ground_state": ["The learned potential PET-MAD, first guess at the structure, which DFT may not use (10 atoms): 12 s on 4 vCPUs (AMD EPYC).", "r²SCAN single point, 4 runs (10 atoms): from 10 s (75 k-points, spin-polarised) to 17 s (144 k-points, spin-polarised, light settings) on 4 vCPUs (AMD EPYC), summing to 52 s.", "r²SCAN relaxation, 2 runs (10 atoms): 10 s (196 k-points, 6 steps) and 12 s (384 k-points, 4 steps) on 16 vCPUs (AMD EPYC).", "r²SCAN single point with band energies (10 atoms, 256 k-points, bands at 121 k-points): 11 s on 16 vCPUs (AMD EPYC).", "r²SCAN single point with density of states (10 atoms, 147 k-points, 1,176-point k-mesh for the density of states): 10 s on 16 vCPUs (AMD EPYC).", "r²SCAN+SOC single point with density of states (10 atoms, 147 k-points, 1,176-point k-mesh for the density of states): 31 s on 16 vCPUs (AMD EPYC).", "Together these used 24 vCPU-minutes."]}}